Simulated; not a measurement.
{"material": "monolayer HfS₂ on Co(0001)", "family": "contacts to monolayer semiconductors", "design": {"channel": "HfS2", "contact": "Co", "face": null}, "system": "monolayer HfS₂ on Co(0001)", "channel": "HfS₂", "contact": "Co", "contact_structure": "hcp", "contact_face": "(0001)", "method": "One unstrained sheet on a slab of the contact, relaxed in r²SCAN+rVV10 by our DFT code, with 0.1 eV of Gaussian smearing, from a structure that the learned potential PET-MAD had chosen and relaxed. The free sheet's HSE06 band edges, with spin–orbit shifts from r²SCAN in VASP, are placed by the electrostatic potential at the sheet's innermost atoms. The values are the cells' weighted mean.", "check_against_measurements": {"summary": "Against published spectra of 18 monolayers on clean conductors (such as those of Bruix et al.), hole barriers were 0.20 eV off (root mean square, and 0.64 at worst), and the change from one channel to another 0.13 eV off, while three monolayer transistors' electron barriers (Xing et al. and Liu et al.) were 0.16 to 0.63 eV under the calculated ones. The change from one contact to another is much less sure: in those spectra it was 0.23 eV off, no better than predicting no change (0.20), and in devices, mostly of thicker flakes that were calculated as one sheet, it was 0.34 eV off against 0.42, a gain that rests on one laboratory's series, with only 5 of 14 large calculated changes measured at half their size or more. One more measured contact gave no result, as its relaxation didn't settle. A later comparison, with one spectrum each of MoSSe, WSSe, PtTe₂, phosphorene, arsenene and PbI₂ (such as that of Sakano et al.), was worse: their hole barriers were 0.38 eV off (0.73 for phosphorene), and a change of channel 0.41 eV, against 0.73 for predicting none. Beyond those, only the dichalcogenides of Mo and W, PtSe₂, InSe and GaSe were compared. The other properties, the metallic compounds and most of the other contacts weren't.", "properties": {"electron barrier": {"bar": "missed, with an error of 0.23 eV in a change of contact in spectra, against 0.20 for predicting no change, though it met the bar in devices and, over all the spectra, for a change of channel", "least_change_taken_as_resolved": "0.45 eV"}, "hole barrier": {"bar": "missed, with an error of 0.23 eV in a change of contact in spectra, against 0.20 for predicting no change, though it met the bar in devices and, over all the spectra, for a change of channel", "least_change_taken_as_resolved": "0.45 eV"}}, "failed": {"a barrier's change between two contacts, against spectra": "an error in a change of 0.23 eV, against a bar of 0.40 and 0.20 for predicting no change, though it beat that against devices"}}, "limits": "This is an ideal, clean and static contact to an undoped sheet, unlike a metal that is evaporated straight onto one. The free sheet's edges are moved rigidly, which leaves out the contact's screening of the gap and the mixing of their states. Barriers read from transistors can be far lower. Only pure Fe, Co and Ni have spin, and no charge density wave is looked for, though a contact's free top layer can relax into one. The sheet can shift one thin slab's work function by up to about 0.3 eV.", "caution": "Some of these results are doubtful; see the notes after them.", "definitions": "The electron barrier is the sheet's conduction edge less the Fermi level, and the hole barrier the Fermi level less its valence edge. The spacing is between the two facing planes of atoms. The work of separation parts the two without letting either relax.", "free_sheet": {"structure": "1T", "lattice_A": [3.633, 3.633], "ionisation_energy_eV": 6.946, "electron_affinity_eV": 4.893}, "values": {"electron_barrier_eV": 0.31, "hole_barrier_eV": 1.743, "work_function_of_slab_underside_eV": 5.19, "vacuum_level_change_on_adding_sheet_eV": -0.127, "rigid_work_of_separation_J_per_m2": 1.154, "spacing_between_outer_planes_A": 2.136}, "cells": [{"contact_thickness": "5 planes", "contact_strains": [-0.0168, -0.0168], "area_A2": 45.73, "weight": 0.5, "values": {"electron_barrier_eV": 0.323, "hole_barrier_eV": 1.73, "work_function_of_slab_underside_eV": 5.189, "vacuum_level_change_on_adding_sheet_eV": -0.119, "rigid_work_of_separation_J_per_m2": 1.144, "spacing_between_outer_planes_A": 2.128}, "largest_force_eV_per_A": 0.033, "structure_from_learned_potential": {"cell_A": [[7.266, 0.0, 0.0], [-3.633, 6.293, 0.0], [0.0, 0.0, 26.552]], "symbols": ["Hf", "S", "S", "Hf", "S", "S", "Hf", "S", "S", "Hf", "S", "S", "Co", "Co", "Co", "Co", "Co", "Co", "Co", "Co", "Co", "Co", "Co", "Co", "Co", "Co", "Co", "Co", "Co", "Co", "Co", "Co", "Co", "Co", "Co", "Co", "Co", "Co", "Co", "Co", "Co", "Co", "Co", "Co", "Co", "Co", "Co", "Co", "Co", "Co", "Co", "Co", "Co", "Co", "Co", "Co", "Co"], "positions_A": [[2.412, 4.206, 18.24], [2.413, 6.343, 19.532], [4.147, 5.211, 16.596], [0.539, 7.32, 18.072], [0.629, 9.43, 19.532], [2.415, 8.401, 16.771], [6.048, 4.271, 18.08], [6.044, 6.307, 19.552], [7.944, 5.206, 16.603], [4.284, 7.323, 18.072], [4.196, 9.429, 19.533], [6.042, 8.495, 16.601], [4.832, 0.026, 14.787], [3.631, 2.116, 14.778], [2.427, 0.028, 14.681], [2.426, 4.225, 14.738], [1.226, 2.116, 14.788], [0.021, 0.021, 14.791], [-0.003, 4.237, 14.779], [6.055, 2.131, 14.686], [4.854, 4.238, 14.778], [0.0, 5.594, 12.819], [2.422, 1.398, 12.819], [-2.422, 5.594, 12.819], [1.211, 3.496, 12.819], [0.0, 1.398, 12.819], [2.422, 5.594, 12.819], [-1.211, 3.496, 12.819], [4.844, 1.398, 12.819], [3.633, 3.496, 12.819], [4.844, 0.0, 10.867], [3.633, 2.098, 10.867], [2.422, 0.0, 10.867], [2.422, 4.195, 10.867], [1.211, 2.098, 10.867], [0.0, 0.0, 10.867], [0.0, 4.195, 10.867], [6.055, 2.098, 10.867], [4.844, 4.195, 10.867], [0.0, 5.594, 8.907], [2.422, 1.398, 8.907], [-2.422, 5.594, 8.907], [1.211, 3.496, 8.907], [0.0, 1.398, 8.907], [2.422, 5.594, 8.907], [-1.211, 3.496, 8.907], [4.844, 1.398, 8.907], [3.633, 3.496, 8.907], [4.844, 0.0, 7.0], [3.633, 2.098, 7.0], [2.422, 0.0, 7.0], [2.422, 4.195, 7.0], [1.211, 2.098, 7.0], [0.0, 0.0, 7.0], [0.0, 4.195, 7.0], [6.055, 2.098, 7.0], [4.844, 4.195, 7.0]]}, "structure_after_dft": {"cell_A": [[7.266, 0.0, 0.0], [-3.633, 6.293, 0.0], [0.0, 0.0, 26.552]], "symbols": ["Hf", "S", "S", "Hf", "S", "S", "Hf", "S", "S", "Hf", "S", "S", "Co", "Co", "Co", "Co", "Co", "Co", "Co", "Co", "Co", "Co", "Co", "Co", "Co", "Co", "Co", "Co", "Co", "Co", "Co", "Co", "Co", "Co", "Co", "Co", "Co", "Co", "Co", "Co", "Co", "Co", "Co", "Co", "Co", "Co", "Co", "Co", "Co", "Co", "Co", "Co", "Co", "Co", "Co", "Co", "Co"], "positions_A": [[2.418, 4.198, 18.559], [2.418, 6.327, 19.854], [4.175, 5.215, 16.914], [0.586, 7.335, 18.402], [0.63, 9.427, 19.852], [2.418, 8.393, 17.001], [6.051, 4.218, 18.397], [6.052, 6.294, 19.843], [7.928, 5.214, 16.914], [4.251, 7.336, 18.403], [4.206, 9.428, 19.852], [6.051, 8.46, 16.914], [4.831, -0.006, 14.829], [3.621, 2.09, 14.829], [2.422, 0.0, 14.726], [2.422, 4.196, 14.766], [1.224, 2.09, 14.828], [0.013, -0.007, 14.828], [-0.001, 4.21, 14.829], [6.055, 2.098, 14.805], [4.846, 4.21, 14.829], [0.0, 5.594, 12.843], [2.422, 1.398, 12.843], [-2.422, 5.594, 12.843], [1.211, 3.496, 12.843], [0.0, 1.398, 12.843], [2.422, 5.594, 12.843], [-1.211, 3.496, 12.843], [4.844, 1.398, 12.843], [3.633, 3.496, 12.843], [4.844, 0.0, 10.798], [3.633, 2.098, 10.798], [2.422, 0.0, 10.798], [2.422, 4.195, 10.798], [1.211, 2.098, 10.798], [0.0, 0.0, 10.798], [0.0, 4.195, 10.798], [6.055, 2.098, 10.798], [4.844, 4.195, 10.798], [0.0, 5.594, 8.751], [2.422, 1.398, 8.751], [-2.422, 5.594, 8.751], [1.211, 3.496, 8.751], [0.0, 1.398, 8.751], [2.422, 5.594, 8.751], [-1.211, 3.496, 8.751], [4.844, 1.398, 8.751], [3.633, 3.496, 8.751], [4.844, 0.0, 6.786], [3.633, 2.098, 6.786], [2.422, 0.0, 6.786], [2.422, 4.195, 6.786], [1.211, 2.098, 6.786], [0.0, 0.0, 6.786], [0.0, 4.195, 6.786], [6.055, 2.098, 6.786], [4.844, 4.195, 6.786]]}}, {"contact_thickness": "6 planes", "contact_strains": [-0.0168, -0.0168], "area_A2": 45.73, "weight": 0.5, "values": {"electron_barrier_eV": 0.297, "hole_barrier_eV": 1.757, "work_function_of_slab_underside_eV": 5.191, "vacuum_level_change_on_adding_sheet_eV": -0.135, "rigid_work_of_separation_J_per_m2": 1.163, "spacing_between_outer_planes_A": 2.143}, "largest_force_eV_per_A": 0.037, "structure_from_learned_potential": {"cell_A": [[7.266, 0.0, 0.0], [-3.633, 6.293, 0.0], [0.0, 0.0, 28.53]], "symbols": ["Hf", "S", "S", "Hf", "S", "S", "Hf", "S", "S", "Hf", "S", "S", "Co", "Co", "Co", "Co", "Co", "Co", "Co", "Co", "Co", "Co", "Co", "Co", "Co", "Co", "Co", "Co", "Co", "Co", "Co", "Co", "Co", "Co", "Co", "Co", "Co", "Co", "Co", "Co", "Co", "Co", "Co", "Co", "Co", "Co", "Co", "Co", "Co", "Co", "Co", "Co", "Co", "Co", "Co", "Co", "Co", "Co", "Co", "Co", "Co", "Co", "Co", "Co", "Co", "Co"], "positions_A": [[6.012, 0.059, 20.047], [6.014, 2.105, 21.53], [7.901, 1.021, 18.56], [4.244, 3.126, 20.054], [4.175, 5.238, 21.488], [6.031, 4.279, 18.559], [9.647, 0.007, 20.176], [9.646, 2.13, 21.487], [11.404, 1.011, 18.557], [7.784, 3.13, 20.04], [7.854, 5.237, 21.485], [9.654, 4.202, 18.729], [4.842, 0.011, 16.756], [3.638, 2.094, 16.735], [2.418, -0.004, 16.702], [2.41, 4.19, 16.65], [1.188, 2.089, 16.744], [-0.012, 0.007, 16.728], [-0.018, 4.178, 16.76], [6.054, 2.091, 16.642], [4.837, 4.181, 16.723], [0.0, 5.594, 14.778], [2.422, 1.398, 14.778], [-2.422, 5.594, 14.778], [1.211, 3.496, 14.778], [0.0, 1.398, 14.778], [2.422, 5.594, 14.778], [-1.211, 3.496, 14.778], [4.844, 1.398, 14.778], [3.633, 3.496, 14.778], [4.844, 0.0, 12.824], [3.633, 2.098, 12.824], [2.422, 0.0, 12.824], [2.422, 4.195, 12.824], [1.211, 2.098, 12.824], [0.0, 0.0, 12.824], [0.0, 4.195, 12.824], [6.055, 2.098, 12.824], [4.844, 4.195, 12.824], [0.0, 5.594, 10.871], [2.422, 1.398, 10.871], [-2.422, 5.594, 10.871], [1.211, 3.496, 10.871], [0.0, 1.398, 10.871], [2.422, 5.594, 10.871], [-1.211, 3.496, 10.871], [4.844, 1.398, 10.871], [3.633, 3.496, 10.871], [4.844, 0.0, 8.909], [3.633, 2.098, 8.909], [2.422, 0.0, 8.909], [2.422, 4.195, 8.909], [1.211, 2.098, 8.909], [0.0, 0.0, 8.909], [0.0, 4.195, 8.909], [6.055, 2.098, 8.909], [4.844, 4.195, 8.909], [0.0, 5.594, 7.0], [2.422, 1.398, 7.0], [-2.422, 5.594, 7.0], [1.211, 3.496, 7.0], [0.0, 1.398, 7.0], [2.422, 5.594, 7.0], [-1.211, 3.496, 7.0], [4.844, 1.398, 7.0], [3.633, 3.496, 7.0]]}, "structure_after_dft": {"cell_A": [[7.266, 0.0, 0.0], [-3.633, 6.293, 0.0], [0.0, 0.0, 28.53]], "symbols": ["Hf", "S", "S", "Hf", "S", "S", "Hf", "S", "S", "Hf", "S", "S", "Co", "Co", "Co", "Co", "Co", "Co", "Co", "Co", "Co", "Co", "Co", "Co", "Co", "Co", "Co", "Co", "Co", "Co", "Co", "Co", "Co", "Co", "Co", "Co", "Co", "Co", "Co", "Co", "Co", "Co", "Co", "Co", "Co", "Co", "Co", "Co", "Co", "Co", "Co", "Co", "Co", "Co", "Co", "Co", "Co", "Co", "Co", "Co", "Co", "Co", "Co", "Co", "Co", "Co"], "positions_A": [[6.035, 0.015, 20.396], [6.036, 2.094, 21.844], [7.908, 1.017, 18.907], [4.226, 3.135, 20.41], [4.195, 5.232, 21.853], [6.032, 4.254, 18.908], [9.669, -0.002, 20.546], [9.664, 2.122, 21.855], [11.431, 1.021, 18.906], [7.834, 3.138, 20.398], [7.876, 5.229, 21.849], [9.669, 4.191, 18.996], [4.844, 0.015, 16.805], [3.646, 2.089, 16.802], [2.422, 0.0, 16.76], [2.421, 4.195, 16.792], [1.197, 2.09, 16.802], [-0.001, 0.016, 16.803], [-0.014, 4.187, 16.804], [6.055, 2.097, 16.708], [4.858, 4.188, 16.801], [0.0, 5.594, 14.839], [2.422, 1.398, 14.839], [-2.422, 5.594, 14.839], [1.211, 3.496, 14.839], [0.0, 1.398, 14.839], [2.422, 5.594, 14.839], [-1.211, 3.496, 14.839], [4.844, 1.398, 14.839], [3.633, 3.496, 14.839], [4.844, 0.0, 12.754], [3.633, 2.098, 12.754], [2.422, 0.0, 12.754], [2.422, 4.195, 12.754], [1.211, 2.098, 12.754], [0.0, 0.0, 12.754], [0.0, 4.195, 12.754], [6.055, 2.098, 12.754], [4.844, 4.195, 12.754], [0.0, 5.594, 10.771], [2.422, 1.398, 10.771], [-2.422, 5.594, 10.771], [1.211, 3.496, 10.771], [0.0, 1.398, 10.771], [2.422, 5.594, 10.771], [-1.211, 3.496, 10.771], [4.844, 1.398, 10.771], [3.633, 3.496, 10.771], [4.844, 0.0, 8.686], [3.633, 2.098, 8.686], [2.422, 0.0, 8.686], [2.422, 4.195, 8.686], [1.211, 2.098, 8.686], [0.0, 0.0, 8.686], [0.0, 4.195, 8.686], [6.055, 2.098, 8.686], [4.844, 4.195, 8.686], [0.0, 5.594, 6.738], [2.422, 1.398, 6.738], [-2.422, 5.594, 6.738], [1.211, 3.496, 6.738], [0.0, 1.398, 6.738], [2.422, 5.594, 6.738], [-1.211, 3.496, 6.738], [4.844, 1.398, 6.738], [3.633, 3.496, 6.738]]}}], "notes_on_the_results": {"notes": ["the sheet is chemically bound, by over 1 J/m², so mixed states may lie in its gap, and the barriers only say where the free sheet's edges would lie"]}, "run_times": ["starting structure from the learned potential PET-MAD, 2 runs (57 to 66 atoms): 57 to 61 s each on 16 vCPUs (AMD EPYC).", "r²SCAN+rVV10 relaxation in our DFT code, 2 runs (57 to 66 atoms): 703 to 782 s each on 60 vCPUs (AMD EPYC).", "r²SCAN+rVV10 single point in our DFT code, 2 runs (57 to 66 atoms): 727 to 1,458 s each on 60 vCPUs (AMD EPYC).", "r²SCAN+rVV10 single points on the whole and its two parts in our DFT code, 2 runs (57 to 66 atoms): 247 to 312 s each on 60 vCPUs (AMD EPYC)."]}